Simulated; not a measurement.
{"formula": "Ir", "space_group": "Fm-3m", "property": "the elastic constants, and the bulk, shear and Young's moduli, in a hybrid", "method": {"name": "small strains in a hybrid, starting from the crystal as relaxed in r²SCAN0", "program": "dft", "run_in": "r²SCAN0", "as_run": ["The DFT code strained the relaxed crystal in r²SCAN0. Its stresses are corrected for a coarse k-mesh by runs of r²SCAN. r²SCAN has next to no gap there, so that correction is rough. With unscreened exchange a metal's shear constants may be further off."], "in_general": "The crystal is strained slightly along each independent direction, in the hybrid that relaxed it and its own magnetic order. Each cell's atoms are relaxed on a coarse k-mesh, and r²SCAN's change of stress on a fine one corrects for that, except in a magnetic or correlated insulator, or where a strain nearly closes r²SCAN's gap. The moduli are Hill's means at 0 K. The DFT code relaxes the crystal and each strained cell's atoms, and gives the stresses. Our own scripts combine them and fit the constants."}, "caution": "Some of these results are doubtful; see the notes after them.", "values": {"bulk_modulus_in_GPa": 419, "shear_modulus_in_GPa": 284, "Young's_modulus_in_GPa": 695}, "structure": {"cell": {"a": 3.811}, "sites": [["Ir", "4a", 0, 0, 0]], "relaxed_in": "r²SCAN0", "starting_structure": "a measured one from the Crystallography Open Database"}, "notes_on_the_results": {"notes": ["The DFT code strained the relaxed crystal in r²SCAN0. Its stresses are corrected for a coarse k-mesh by runs of r²SCAN. r²SCAN has next to no gap there, so that correction is rough. With unscreened exchange a metal's shear constants may be further off.", "Elastic constants in GPa (atoms relaxed under strains of about 2%): C₁₁ = 718, C₁₂ = 269, C₄₄ = 333.", "A polycrystal, by Hill's mean: bulk modulus 419 GPa, shear modulus 284 GPa, Young's modulus 695 GPa, Poisson's ratio 0.22.", "With 4,913 k-points on the coarse mesh in place of 3,375, the bulk and shear moduli are 419 and 267 GPa, and single strains' stiffnesses move by up to 8%.", "Held at the hybrid's lattice and not its own, and with its atoms relaxed, r²SCAN gives a bulk modulus of 431 GPa and a shear modulus of 261 GPa."], "on_the_method": {"caveats": ["With 4,913 k-points on the coarse mesh in place of 3,375, the bulk and shear moduli are 419 and 267 GPa, and single strains' stiffnesses move by up to 8%."]}}, "run_times": {"this_calculation": ["r²SCAN relaxation in a fixed cell for the elastic constants (1 atom, 30×30×30 k-mesh, 1 step): 3 s on 4 vCPUs (AMD EPYC).", "r²SCAN relaxation in a fixed cell for the elastic constants, 2 runs (1 atom, 30×30×30 k-mesh, 1 step): 8 s each on 16 vCPUs.", "r²SCAN0 relaxation in a fixed cell for the elastic constants, 2 runs (1 atom, 15×15×15 k-mesh, 1 step): 2.7 to 2.9 min each on 16 vCPUs (AMD EPYC).", "r²SCAN single point for the elastic constants, 6 runs (1 atom): from 2 s (15×15×15 k-mesh) to 9 s (30×30×30 k-mesh) on 4 vCPUs (AMD EPYC), summing to 30 s.", "r²SCAN0 single point for the elastic constants, 2 runs (1 atom, 17×17×17 k-mesh): 70 s to 1.7 min each on 16 vCPUs (AMD EPYC).", "Together these used 2.4 vCPU-hours."]}}